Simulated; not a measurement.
{"step": "CH3O* → HCHO* + H*", "face": "NiSi(010)", "about": "Part of a network of reactions for the thermal atomic layer deposition of NiSi on itself. The slab was cut from the crystal at rev-vdW-DF2's lattice (a = 5.156, b = 3.364, c = 5.600 Å), and is 6.7 Å thick, with its lowest 40% of atoms held and Ni and Si outermost. In rev-vdW-DF2 its surface energy is 16% above that of the lowest face that was tried, (111), at chemical potentials midway between those of the film's equilibria with its two neighbouring solids. In rev-vdW-DF2's tests of this slab with Cl, CO and an adatom, a finer k-mesh than the energies' moved an energy of adsorption by up to 0.01 eV (0.9%), a wider cell (where the site was the same) by 0.05 eV (3.9%), and more held layers by 0.03 eV (2.3%), where the percentages are of those energies' mean size. Large adsorbates in the wide cell also shift the top atoms sideways, by up to 0.5 Å, which those tests don't cover. ", "method": "Plane-wave PAW DFT in our DFT code. rev-vdW-DF2 made the structures and vibrations, from starts that learned potentials proposed, and r²SCAN+rVV10, optB88-vdW and RPBE are single points on those structures. optB88-vdW is close kin to rev-vdW-DF2, so their agreement shows little, and RPBE has no dispersion, so it binds large fragments too weakly. A star marks what is adsorbed. Each fragment is alone in its cell on a clean face, where a film that grows is crowded and rough. Energies are electronic, with no zero-point energy unless they say so. The slab is Ni40Si40, with its lowest 32 atoms held, in a cell of 1.16 nm² by 22.5 Å, with a dipole correction. Its k-mesh is 2×2 shifted for structures and 3×3 shifted for energies, which are extrapolated from a Gaussian smearing of 0.2 eV. Each energy had a search for lower electronic states. rev-vdW-DF2's also tested for a magnet, and the other methods have spin only where it found one. Wavenumbers are with the slab held still, so by the reduced mass the stretch of a bond to one of its atoms is too low, by up to about half where that atom is much the lighter. Reactants and products are each at their lowest found, and apart, from runs that aren't among those timed here. Atoms count as bonded within 1.22 times the sum of their covalent radii plus 0.1 Å, and hollows of different stacking aren't told apart.", "search": "The learned potential PET-MAD began 18 scans and 40 guesses with the bonds half made, and refined the lowest, which it also tried at 24 other places. Another learned potential climbed from 32 copies of the lowest tops. DFT tried 3 of the lowest paths, and a lower one may exist. Moves between sites and conformers are taken to be faster than the step. One calculator jumped between all these structures, which is the likely cause of any warning on its trajectory's energy.", "known_errors": ["Against 15 barriers of small molecules on Ru, Rh, Ir and NiAl, derived from measurements (three are those of functionals that match molecular beams, one of them RPBE), the mean absolute error was 0.41 eV (46% of the mean size) in rev-vdW-DF2, 0.50 (55%) in r²SCAN+rVV10, 0.35 (39%) in optB88-vdW and 0.16 (18%) in RPBE. On average rev-vdW-DF2 put the 7 from the gas 0.56 eV (77%) too low, the 5 splittings on the surface 0.29 eV (31%) too low and the 3 recombinations 0.28 eV (22%) too high. In rev-vdW-DF2, 29 differences between them of over 0.2 eV (0.87 on average) were 58% off, and 86% had the right sign. So rev-vdW-DF2 missed our pass mark (0.2 eV and 25%, with differences under 50% off and 85% right in sign). RPBE met it. Trends between faces are barely tested. No measured case had a halogen, a precursor or a large ligand, or was on Mo or a silicide.", "A random 162 steps were searched again on PET-MAD alone, about three times as hard and from another seed. In rev-vdW-DF2 its top was over 0.1 eV lower (about 14% of a typical barrier) in 24, and that much higher in 11. Only 10 of the lower ones were converged saddles that lead to the products, and those were at most 0.5 eV lower.", "As a test of the program alone, VASP made r²SCAN+rVV10 single points on the same structures for 1099 steps of smaller fragments without spin. Its barriers differed from our DFT code's by a mean 0.004 eV (0.6% of their mean size), and by at most 0.03."], "outcome": "The top is a saddle that was converged on DFT's forces, with a negative curvature along its mode. DFT relaxations from its two sides gave the structures before and after it. Those could stop at 0.05 eV/Å, so either may be a shelf and no true minimum.", "top_above_the_reactants_eV": {"rev-vdW-DF2": 1.16, "r²SCAN+rVV10": 1.18, "optB88-vdW": 1.25, "RPBE": 1.38, "range": "0.22 eV, 18% of their mean size (0.09 eV without RPBE)"}, "reaction_energy_eV": {"rev-vdW-DF2": -0.31, "r²SCAN+rVV10": -0.51, "optB88-vdW": -0.28, "RPBE": -0.12, "range": "0.39 eV, 128% of their mean size (0.23 eV without RPBE)", "signs": "agree"}, "rates": {"about": "By transition-state theory, at kT/h over the highest in free energy of the top and the two sides, with no tunnelling, diffusion or count of equivalent paths. Where two fragments meet, a constant is per site, and is to be multiplied by both coverages. The adsorbate's atoms vibrate harmonically on a rigid slab, with imaginary modes and those under 50 cm⁻¹ raised to that, which understates the entropy of what is loosely bound.", "°C": [200, 300, 400], "forward": {"rev-vdW-DF2_zero_point_change_to_the_top_eV": -0.15, "rev-vdW-DF2_prefactor_over_the_top_at_300_°C_per_s": "2.7e+11", "log10_rate_constant_per_s": {"rev-vdW-DF2": [0.8, 2.6, 4.0], "r²SCAN+rVV10": [0.5, 2.4, 3.8], "optB88-vdW": [-0.2, 1.8, 3.2], "RPBE": [-1.6, 0.7, 2.3], "range": [2.4, 1.9, 1.7], "range_without_RPBE": [1.0, 0.8, 0.8]}}, "backward": {"rev-vdW-DF2_zero_point_change_to_the_top_eV": -0.05, "rev-vdW-DF2_prefactor_over_the_top_at_300_°C_per_s": "6.1e+12", "log10_rate_constant_per_s": {"rev-vdW-DF2": [-2.3, 0.4, 2.3], "r²SCAN+rVV10": [-4.7, -1.7, 0.5], "optB88-vdW": [-3.0, -0.2, 1.8], "RPBE": [-2.6, 0.1, 2.0], "range": [2.4, 2.1, 1.8], "range_without_RPBE": [2.4, 2.1, 1.8]}}}, "in_rev-vdW-DF2": {"apart": {"CH3O*": "O to 1 Si", "HCHO*": "C to 1 Si; O to 1 Si", "H*": "H to 1 Si"}, "along_the_path": {"before": {"eV_against_the_top_on_the_structures_mesh": -1.16, "parting_C1–H2_Å": 1.12, "bonded": "O to 1 Si"}, "top": {"eV_against_the_top_on_the_structures_mesh": 0.0, "parting_C1–H2_Å": 1.76, "bonded": "C to 1 Ni; H to 2 Ni; O to 1 Si"}, "after": {"eV_against_the_top_on_the_structures_mesh": -1.12, "parting_C1–H2_Å": 3.47, "bonded": "C to 1 Si; H to 2 Ni; O to 1 Si"}}, "at_the_top": {"bonds_to_the_slab_Å": {"C1–Ni(s)": [2.17], "H2–Ni(s)": [1.57, 1.72], "O5–Si(s)": [1.67]}, "own_bonds_Å": {"C1–H3": 1.1, "C1–H4": 1.1, "C1–O5": 1.4}, "bader_charge_e": -0.99, "bader_charges_e": {"C1": 0.36, "H2": -0.07, "H3": 0.04, "H4": 0.04, "O5": -1.36}, "work_function_eV": {"clean": 5.01, "with_it": 4.84}, "d_band_centre_of_the_bonded_atoms_when_clean_eV": -1.77, "largest_move_of_a_slab_atom_Å": 0.28, "wavenumbers_cm-1": "411i 110 243 300 406 512 578 842 957 1143 1202 1420 1506 2938 2989", "structure_Å": "C1 0.00 0.00 1.88; H2 1.00 1.03 0.87; H3 0.29 0.82 2.56; H4 0.16 -0.95 2.40; O5 -1.35 0.16 1.52; Ni(s) 1.31 -0.35 0.18; Ni(s) 1.95 2.13 -0.06; Si(s) -2.11 0.43 0.07"}}, "run_times": ["a search for a fragment's poses with the learned potential PET-MAD (85 atoms): 199 s on 16 vCPUs (AMD EPYC).", "a search for a step's saddles with the learned potential PET-MAD (85 atoms): 1,078 s on 16 vCPUs (AMD EPYC).", "rev-vdW-DF2 search for a saddle and its ends in our DFT code, with the learned potential PET-MAD choosing the steps (85 atoms): 1,085 s on 16 vCPUs (AMD EPYC).", "rev-vdW-DF2 relaxation of a slab in our DFT code (80 atoms): 40 s on 16 vCPUs (Intel Xeon).", "rev-vdW-DF2 single point on a slab in our DFT code, with a search for lower electronic states, 3 runs (80 to 85 atoms): 25 to 395 s each on 16 vCPUs (AMD EPYC, Intel Xeon).", "r²SCAN+rVV10 single point on a slab in our DFT code, with a search for lower electronic states, 2 runs (80 to 85 atoms): 170 to 243 s each on 16 vCPUs (AMD EPYC, Intel Xeon).", "optB88-vdW single point on a slab in our DFT code, with a search for lower electronic states, 2 runs (80 to 85 atoms): 45 to 48 s each on 16 vCPUs (AMD EPYC, Intel Xeon).", "RPBE single point on a slab in our DFT code, with a search for lower electronic states, 2 runs (80 to 85 atoms): 28 to 83 s each on 16 vCPUs (AMD EPYC, Intel Xeon).", "searches for saddles and their ends with a learned potential, and not DFT (85 atoms): 27 s on one shared H100.", "rev-vdW-DF2 force constants of an adsorbate by finite differences in our DFT code (85 atoms): 774 s on 16 vCPUs (Intel Xeon)."]}